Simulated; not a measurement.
{"formula": "BiSe2", "space_group": "C2/m", "property": "one free layer's structure and bands, and the energy to peel it off the crystal", "method": {"name": "r²SCAN+rVV10, with HSE06 for the gap that is marked so", "program": "dft", "known_error": "In our tests its exfoliation energies lay within the wide scatter of measurements for three crystals and 35% under the one measurement for a fourth, the gaps of 11 monolayers were on average a fifth narrower than tunnelling spectra give on a substrate (which itself narrows them), and the ionisation energies of three dichalcogenides were within 0.15 eV of the usual values on a substrate, so that with the narrow gaps their affinities came out 0.4 to 0.6 eV too large, while wide-gap BN's ionisation energy was 1.5 eV too small. Those tests were all without HSE06."}, "notes": ["Energies are for each Å² that the layer has in the crystal.", "Here k is in the reciprocal vectors of the layer's cell.", "The layer's other figures leave out spin–orbit coupling.", "The shortest contact between the crystal's layers is Se–Se.", "The layer was relaxed with about 14 Å of vacuum between its images, keeping its symmetry, and wasn't tested for distortions or unstable vibrations. Its cell is converged to about 0.3% by its stress, with any steps made between relaxations in fixed cells.", "The space group and the ground state are the bulk crystal's, as are the sizes of the errors in the later notes, though their warnings about the method hold for the layer too.", "The remaining notes are on the crystal's structure and ground state.", "The ground state's two gaps alone don't show whether spin–orbit coupling has inverted the bands.", "Without spin–orbit coupling, the gap in r²SCAN+rVV10 of a compound of Pb, Bi or Po can be far wider than the real one, as it is in PbTe and Bi₂Te₃.", "With spin–orbit coupling a gap in r²SCAN+rVV10 is usually too narrow, unless the bands are inverted, so it needn't be nearer the real one than the gap without."], "caution": "Some of these results are doubtful; see the notes after them.", "structure": {"free_layer": {"layer_group_in_its_standard_setting": "c2/m11", "cell": {"a": 4.193, "b": 8.018, "gamma": 105.16}, "columns": ["element", "x", "y", "height_Å"], "atoms": [["Bi", 0.3561, 0.7121, -0.417], ["Bi", 0.6439, 0.2879, 0.417], ["Se", 0.7518, 0.5036, -1.677], ["Se", 0.043, 0.086, -0.988], ["Se", 0.957, 0.914, 0.988], ["Se", 0.2482, 0.4964, 1.677]], "relaxed_in": "r²SCAN+rVV10"}, "bulk_crystal": {"cell": {"a": 16.75, "b": 4.163, "c": 12.068, "beta": 127.48}, "sites": [["Bi", "4i", 0.1102, 0, 0.3941], ["Bi", "4i", 0.1988, 0, 0.0945], ["Se", "4i", 0.1551, 0, 0.8367], ["Se", "4i", 0.2895, 0, 0.6558], ["Se", "4i", 0.4152, 0, 0.4567], ["Se", "4i", 0.4635, 0, 0.0591]], "relaxed_in": "r²SCAN+rVV10", "starting_structure": "a calculated one from the Materials Project"}}, "values": {"exfoliation_energy_meV_per_Å2": 24.3, "exfoliation_energy_meV_per_atom": 141, "exfoliation_energy_without_relaxing_the_layer_meV_per_Å2": 37.1, "layer_band_gap_eV": 1.46, "layer_gap_is_direct": false, "layer_least_direct_gap_eV": 1.64, "layer_valence_top_at": "Γ", "layer_conduction_bottom_at": "k = (0, 0.5)", "layer_band_gap_hse06_eV": 1.79, "layer_band_gap_with_spin_orbit_eV": 1.05, "layer_ionisation_energy_eV": 5.62, "layer_electron_affinity_eV": 4.16, "layer_magnetic_order": "none", "layer_thickness_between_outermost_nuclei_Å": 3.35, "layer_strain_when_freed_percent": {"least": -7.6, "greatest": 0.7}, "layer_spacing_in_the_crystal_Å": 4.79, "shortest_contact_between_layers_Å": 3.41}, "ground_state": {"method": "r²SCAN+rVV10", "program": "dft", "energy_above_hull_meV_per_atom": 15, "magnetic_order": "none"}, "notes_on_the_results": {"notes": ["The layer changes its shape when it's freed, with atoms moving by up to 0.7 Å.", "Where the edges lie is less sure than the gap, since other valleys may come close.", "In HSE06, by the DFT code, at the same positions and without spin–orbit coupling, the layer's gap is 1.79 eV, indirect by 0.22 eV. The crystal's gap in HSE06 is 1.24 eV.", "In the DFT code's r²SCAN+rVV10, the layer's gap is 1.05 eV with spin–orbit coupling and 1.46 eV without."]}, "run_times": {"this_property": ["r²SCAN+rVV10 single point, 12 runs (12 atoms, 128 k-points): 13 to 49 s each on 16 vCPUs, summing to 6.7 min.", "r²SCAN+rVV10 single point, 4 runs (6 atoms, cell with vacuum): from 22 s to 30 s (both of those: 32 k-points) on 4 vCPUs (AMD EPYC), summing to 1.7 min.", "r²SCAN+rVV10 relaxation in a fixed cell, 16 runs (6 atoms, 32 k-points, cell with vacuum): from 16 s (3 steps) to 1.9 min (7 steps) on 16 vCPUs, summing to 18 min.", "r²SCAN+rVV10 single point with band energies, 2 runs (6 atoms, 18 k-points, bands at 64 k-points, cell with vacuum): 13 to 24 s each on 16 vCPUs (AMD EPYC).", "r²SCAN+rVV10 single point with band energies, 2 runs (6 atoms, 18 k-points, bands at 28 k-points, cell with vacuum): 29 to 30 s each on 4 vCPUs (AMD EPYC).", "HSE06 single point with band energies (6 atoms, 24 k-points, bands at 3 k-points, cell with vacuum): 81 s on 32 vCPUs (Intel Xeon).", "HSE06 single point with band energies (12 atoms, 54 k-points, bands at 4 k-points): 5.2 min on 16 vCPUs (Intel Xeon).", "r²SCAN+rVV10+SOC single point with band energies, 2 runs (6 atoms, 15 k-points, cell with vacuum): 50 s (bands at 11 k-points) and 2.7 min (with a search for the band edges) on 16 vCPUs (AMD EPYC).", "Together these used 10 vCPU-hours."]}}